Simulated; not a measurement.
{"formula": "KHgScCl6", "space_group": "P-31c", "property": "refractive index and optical absorption", "method": {"name": "r²SCAN+rVV10 by independent particles, moved to HSE06's gap, without excitons, local fields, phonons or spin–orbit coupling", "program": "dft", "known_error": "In our tests on 54 crystals with direct gaps over 1.2 eV, it missed the refractive index measured below the gap by 3% on average, while Abbe numbers were about a quarter too high, and absorption near the edge was often only half the measured."}, "notes": ["If p, d or f levels of Hg form a band edge, spin–orbit coupling mixes them, which can brighten a weak or forbidden transition, though not one that parity forbids, and can shrink the spread between polarisations.", "The onsets rest on HSE06's gap, which is too narrow in such halides, and leave out excitons, which lower a real edge and so take back part of that error. In our tests on five, that gap lay from 1.5 eV under the measured edge of absorption to 0.3 above it.", "The remaining notes are on the crystal's structure and ground state.", "The gap of a halide in r²SCAN+rVV10 is typically 25 to 35% too narrow, by our tests."], "structure": {"cell": {"a": 6.732, "c": 13.061}, "sites": [["K", "2b", 0, 0, 0], ["Hg", "2c", "1/3", "2/3", 0.25], ["Sc", "2d", "2/3", "1/3", 0.25], ["Cl", "12i", 0.02, 0.3815, 0.6376]], "relaxed_in": "r²SCAN+rVV10", "starting_structure": "a calculated one from the Alexandria database"}, "values": {"refractive_index_at_long_wavelengths": 1.79, "electronic_permittivity": 3.2, "refractive_index_at_589_nm": 1.83, "refractive_index_at_589_nm_by_polarisation": {"across c": 1.85, "along c": 1.8}, "birefringence_at_long_wavelengths": 0.044, "birefringence_at_589_nm": 0.054, "abbe_number": 25, "onset_of_direct_absorption_at_1_per_μm_eV": 4.12, "onset_above_band_gap_eV": 0.01, "onset_of_direct_absorption_at_10_per_μm_eV": 4.86, "direct_absorption_at_589_nm_per_μm": 0, "efficiency_of_an_ideal_solar_cell_0.5_μm_thick_by_direct_absorption_percent": 0.0}, "ground_state": {"method": "r²SCAN+rVV10", "program": "dft", "energy_above_hull_meV_per_atom": 26, "magnetic_order": "none"}, "notes_on_the_results": {"notes": ["Every transition is moved up by 0.93 eV, which makes the least direct gap 4.12 eV, as in HSE06. That is also its band gap.", "The transition across r²SCAN+rVV10's least direct gap, at Γ, is weak: its Kane energy 2|p|²/m is 0.33 eV, as a mean over polarisations (0.50 across c and 0.00 along c). Several states lie at each end, and the Kane energy is summed over those at one end. The first transition at that point whose mean Kane energy is 1 eV or more lies 0.71 eV higher.", "Some polarisation reaches 1 per μm at 4.12 eV, and at 4.55 eV all of them do, a spread of 0.43 eV. By axis, it is first reached at 4.12 eV across c and 4.55 eV along c.", "Up to 11 eV, the mean ε₂, smoothed by 0.1 eV, has 5 peaks, of which the lowest in energy and the most prominent are 0.29 at 4.4 eV, 3.7 at 6.7 eV, 3.3 at 8.2 eV and 3.7 at 9.4 eV."]}, "run_times": {"this_property": ["HSE06 single point with band energies (18 atoms, 12 k-points, bands at 4 k-points): 30 s on 16 vCPUs (Intel Xeon).", "r²SCAN+rVV10 single point with independent-particle optics (18 atoms, 48 k-points, 183 bands, k·p interpolation between the k-points): 2.4 min on 4 vCPUs (Intel Xeon).", "r²SCAN+rVV10 single point with independent-particle optics (18 atoms, 48 k-points, 1 k-point for the optics, 49 empty bands): 72 s on 4 vCPUs (Intel Xeon).", "Together these used 22 vCPU-minutes."]}}